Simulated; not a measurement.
{"formula": "Cu2B2SeS3", "space_group": "C2", "property": "point defect", "of": {"defect": "Si on B's site"}, "method": {"name": "r²SCAN supercell at one k-point, searched from several starting structures in PBEsol, corrected for its size, and set against HSE06's band edges", "program": "VASP 6.6.1, with our DFT code for the band edges and the permittivity, and pydefect 0.10.1 for the correction", "known_error": "Twenty donors' levels were 0.15 eV from measured ones on average, but the seven deeper than 0.1 eV were 0.4 off and the worst 1.4; formation energies were 0.5 eV off for Schottky and Frenkel pairs, nearly all in halides, and a like calculation of neutral oxygen vacancies was 0.8 eV off."}, "notes": ["Charges from +1 to −1 were calculated, in a supercell of 64 atoms whose images lie 10.2 Å apart. There, at one mean-value k-point, away from Γ, VASP relaxed ten defect structures with PBEsol, and then, with r²SCAN, the best at each charge that the defect held. A relaxation stops, often at its first step in the second functional, once it is predicted to gain under 4 meV more in the first or 8 meV in the second, and that gain is counted. One that runs out of steps may have up to 50 meV left. The size correction (after Kumagai and Oba) uses a static permittivity of 9.2 to 9.5 by axis.", "The remaining notes are on the crystal's structure and ground state.", "r²SCAN puts Cu's and Ag's filled d levels too high, so such a compound's gap is typically 0.6 to 1.1 eV too narrow, and can close."], "caution": "Some of these results are doubtful; see the notes after them.", "values": {"host_band_gap_eV": 2.57, "stable_charges": [1, -1], "transition_levels": [{"charges": "+1/-1", "above_valence_band_eV": 2.03, "below_conduction_band_eV": 0.54}], "formation_energy_with_fermi_level_at_valence_band_top_eV": {"+1": 0.47, "0": 2.65, "-1": 4.54}, "formation_energy_with_fermi_level_in_mid_gap_eV": 1.76, "growth_for_these_energies": {"favours_the_defect": "most", "chemical_potentials_from_elements_at_0_K_eV": {"Si": -1.47, "B": -0.38}, "in_equilibrium_with": ["the phases into which the crystal would decompose, in its place", "solid Cu₃BSe₄ from Alexandria", "solid Cu₃SiSe₄ from OQMD"]}, "capture_of_a_carrier": {"charge_before": -1, "captures": "hole", "zero_phonon_line_eV": 1.9, "relaxation_energy_eV": 0.43, "mean_phonon_energy_meV": 29, "huang_rhys_factor": 14.8, "classical_barrier_to_nonradiative_capture_eV": 1.24, "emission_peak_if_radiative_eV": 1.46, "emission_width_at_300_K_eV": 0.37}}, "structure": {"cell": {"a": 10.436, "b": 5.014, "c": 5.116, "beta": 118.37}, "sites": [["Cu", "4c", 0.1335, 0, 0.8728], ["B", "4c", 0.1283, 0.5226, 0.3879], ["Se", "2a", 0, 0.3104, 0], ["S", "2b", 0, 0.7168, 0.5], ["S", "4c", 0.2499, 0.7674, 0.3059]], "relaxed_in": "r²SCAN", "starting_structure": "a calculated one from the Open Quantum Materials Database"}, "ground_state": {"method": "r²SCAN", "program": "our DFT code", "energy_above_hull_meV_per_atom": 21, "magnetic_order": "none"}, "notes_on_the_results": {"notes": ["Aligned by the mean electrostatic potential, HSE06's valence-band top lies 0.67 eV below r²SCAN's, and its conduction-band bottom 0.08 eV above r²SCAN's, whose gap is 1.82 eV with the supercell's settings. Unless it is said below, a deep level stays put while those edges move, so its depth changes by that edge's shift.", "The level (+1/−1) takes more than one electron at once (negative U), and there the charge 0 lies 0.14 eV higher.", "At a charge of +1, it has 3 S at 2.13 Å and 1 Se at 2.24 Å, where B had 3 S at 1.95 Å and 1 Se at 2.08 Å. At a charge of −1, it has 3 S at 2.19 to 2.23 Å and 2 Cu at 2.43 Å, where B had 3 S at 1.95 Å and 1 Se at 2.08 Å (of which 1 Se is now 3.28 Å away), and lies 1.2 Å off the site.", "These energies put the crystal 21 meV per atom above its competing phases of other formulas, which is within the functional's error, so it is taken as level with them, which narrows the chemical potentials' range or fixes them.", "At a charge of −1 the defect can capture a hole from the valence-band top, which frees 1.90 eV. The atoms then move, by 5.3 amu^½ Å in mass-weighted distance, and give 0.43 eV to phonons, so the emission peaks at 1.46 eV. Of that relaxation, 0.03 eV is the correction for the cell's size, mostly for the ions' polarisation beyond it. The motion and its forces are only those within the cell. By the forces that set off that motion, the phonons' mean energy is 29 meV, and so the Huang–Rhys factor is 15. That makes the band 0.26 eV wide at half its height in the cold, and 0.37 eV at 300 K. The two states' parabolas cross 1.2 eV up, which is the classical barrier to capture without light. Any error in HSE06's gap passes into these energies. This capture is at the level (0/−1), 1.90 eV above the valence-band top and 0.67 eV below the conduction-band bottom. That isn't among the levels above, since the state at a charge of 0 misses being stable by 0.14 eV where it comes nearest. In that state, with one unpaired electron and 42% of the atoms' spin on one Si and one S, it has 3 S at 2.18 Å and 1 Se at 2.43 Å, where B had 3 S at 1.95 Å and 1 Se at 2.08 Å, and lies 0.4 Å off the site. Stiff modes rule the phonons' mean energy, so the Huang–Rhys factor is a lower bound. In our tests in GaN, this method's emission peaks were 0.15 to 0.9 eV too low.", "These further numbers aren't settled. At a charge of 0 the search for a trapped electron found one that is bound by 0.49 eV, but only 19% of it lies on its leading atom. The distortion that traps the electron costs 0.82 eV, so that its light would peak at 1.26 eV.", "Only the nearest neighbours are listed, so longer bonds may be left out. HSE06 often makes so wide a gap too narrow, by a few tenths of an eV or, in the widest, by over 2 eV, so levels may lie further from one edge or both than is given, and one just inside the true gap may be missed. The edges' error also passes into the formation energies of charged states, and of those with a shallow or localised carrier."]}, "run_times": {"this_property": ["Our DFT code, r²SCAN single point (8 atoms, 75 k-points): 9 s on 4 vCPUs (AMD EPYC).", "Our DFT code, HSE06 single point with band energies (8 atoms, 75 k-points, bands at 3 k-points): 45 s on 16 vCPUs (AMD EPYC).", "Our DFT code, r²SCAN single point with band energies (8 atoms, 180 k-points, bands at 4 k-points): 15 s on 4 vCPUs (AMD EPYC).", "Our DFT code, r²SCAN DFPT Γ-point phonons, permittivity and Born charges with their ground state (8 atoms, 128 k-points, further k-points of its own for the field's response): 28 s on 16 vCPUs (AMD EPYC).", "pydefect, finite-size charge corrections, 18 runs: 2 to 3 s each on 4 vCPUs, summing to 49 s.", "Its runs, timed or not, include those on the perfect crystal, and any on an element, but not those behind its hull of competing phases."]}}